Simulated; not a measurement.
{"formula": "Zr2FeIr3", "space_group": "R-3m", "property": "electric field gradients and quadrupole couplings", "method": {"name": "r²SCAN", "program": "dft", "known_error": "These runs use the DFT code's usual PAW data, as the ground state did."}, "notes": ["The gradients are for atoms at rest. Vzz is the tensor's principal value of largest size. A coupling is the size of eQVzz/h, for the isotope's tabulated quadrupole moment Q (Stone, IAEA, INDC(NDS)-0833, 2021).", "Spin–orbit coupling is left out, which can move the gradients at and beside Ir. In our tests it moved some heavy elements' by next to nothing, and Bi's in Bi₂Se₃ by over half.", "The remaining notes are on the crystal's structure and ground state.", "r²SCAN puts the magnetic metals Cr, Fe and Co too low in energy beside many of their compounds, so one that has been made can seem unstable, most of all where that element is among its competing phases.", "r²SCAN can give a metal moments that are too large, or that the real one lacks, and can choose the wrong order."], "caution": "Some of these results are doubtful; see the notes after them.", "structure": {"cell": {"a": 5.335, "c": 11.927}, "sites": [["Zr", "6c", 0, 0, 0.3724], ["Fe", "3a", 0, 0, 0], ["Ir", "9d", 0.5, 0, 0.5]], "relaxed_in": "r²SCAN", "starting_structure": "a guess, made by putting other elements into another crystal's structure, and relaxing or resizing it with learned potentials"}, "values": {"sites": {"Zr": {"Vzz_1e21_V_per_m2": 1.5, "asymmetry": 0.3, "isotope": "91Zr", "quadrupole_coupling_size_MHz": 6.4, "highest_NQR_line_MHz": 1.89}, "Fe": {"Vzz_1e21_V_per_m2": -5.62, "asymmetry": 0.13}, "Ir": {"Vzz_1e21_V_per_m2": -21.0, "asymmetry": 0.62, "Vzz_axis": "at 48° to its shortest bond (to Fe)", "isotope": "191Ir", "quadrupole_coupling_size_MHz": 415, "highest_NQR_line_MHz": 220}}}, "ground_state": {"method": "r²SCAN", "program": "dft", "energy_above_hull_meV_per_atom": 18, "magnetic_order": "antiferromagnetic"}, "notes_on_the_results": {"notes": ["By Löwdin's projections in the DFT code, Ir's d orbitals hold 7.97 electrons, and dxy + dx²−y² − (dxz + dyz)/2 − dz² is +0.12, with z along the axis of Vzz. These counts move charge from anions to cations, so they compare only between sites with like neighbours, and to about 0.03 electron. A positive imbalance makes Vzz more positive, but uneven p orbitals, which aren't counted, often outweigh it.", "The gradient at Ir is less sure than the known error says.", "At Zr and Fe, a coarser mesh of k-points may change the gradient by up to a quarter, or by 0.04 × 10²¹ V/m² where it is small.", "The gradients are those of the magnetic state, whose order, uneven filling of the orbitals or slight distortion can give a site a gradient or an asymmetry that the structure's symmetry forbids. Where it makes a site's atoms differ, the largest is given. Vzz runs from −21.0 to −20.2 at Ir. An NQR line leaves out the hyperfine field of that order, which would split it."]}, "run_times": {"this_property": ["r²SCAN single point with electric field gradients (12 atoms, 1,014 k-points, spin-polarised): 1.7 min on 16 vCPUs (Intel Xeon).", "r²SCAN single point with electric field gradients on a coarser k-mesh as a check (12 atoms, 500 k-points, spin-polarised): 74 s on 16 vCPUs (Intel Xeon).", "r²SCAN single point (12 atoms, 500 k-points, spin-polarised): 47 s on 16 vCPUs (AMD EPYC).", "Together these used 59 vCPU-minutes."]}}